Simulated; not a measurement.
{"material": "amorphous La₂Si₂O₇", "defect": "Al in place of Si", "method": "These results are calculated by density functional theory, in the hybrid HSE06 unless a key names another functional. The film is modelled by 6 periodic cells, with no surface, which were chosen from 8 for a low energy, a wide gap and few dangling bonds. First the learned potential PET-MAD-S 1.6 quenched them from the melt at about 70 K/ps, with springs to keep hot anions from pairing. r²SCAN then aged each by keeping whichever of over 100 local disturbances lowered it, and r²SCAN+rVV10 relaxed it to zero stress. Plain r²SCAN then relaxed its atoms once more. Each site is a random Si atom of a cell. The film only relaxes about the defect, and isn't melted or annealed with it, so an impurity that was there during growth may be bonded otherwise. Our plane-wave PAW DFT code relaxed each charge at fixed volume and spin, first in r²SCAN (500 eV) from distorted starts and from the neighbouring charges' structures, and then in HSE06 (450 eV) from the best of those, at Γ. Spin–orbit coupling and zero-point motion are left out. Charged cells have Kumagai and Oba's correction, and vertical levels that of Gake et al., both in our own code, with the film's dielectric constants from perturbation theory in r²SCAN, at Γ in one to three of its cells.", "known_error": "In our tests, mostly on vacancies, H and main-group guests in oxides and nitrides, a site's thermodynamic level in HSE06 moved by 0.05 eV in VASP at the same structures (root mean square), by 0.2 in a cell four times as large, and by 0.2 with 60% more starts, which moved a mean of six sites by 0.1. Most hardly moved, and a few by 1 eV or more. Those starts moved HSE06's vertical levels by 0.4 eV, and formation energies in both HSE06 and r²SCAN by 0.2, apart from two sites in Si₃N₄. Where we compared them, HSE06's gaps of such cells lay from about 1.5 eV under measured ones (SiO₂ and AlN) to about 1 over (Nb₂O₅), so whether a level near an edge is in a real film's gap isn't settled.", "check_against_measurements": "In HSE06, eleven vertical levels in amorphous oxides were 0.9 eV from measured absorption, photoemission and detrapping energies (root mean square), which misses our bar of 0.6, though an absorption also has the attraction that these leave out. The error in a change was 1.2 eV, against 2.1 for predicting none. HSE06's thermodynamic levels in two silicate glasses failed against redox potentials in melts: under 80% of pairs were in order, and changes were worse than predicting none. A melt compensates each charge and these cells don't, and the errors follow the defect's charge, by about 1 eV for each unit.", "definitions": "A level is the Fermi level at which two relaxed charges are equal in energy, whatever barrier lies between them. A vertical level keeps the atoms of its first charge, and has no attraction between electron and hole. Each method's edges are its own highest filled and lowest empty levels of the same cell with nothing added. They can be tail states, and they and the film's own traps can lie on the miscoordinated atoms that a fast quench leaves. U is the level at which a charge gains an electron less that at which it loses one. It is given only at sites where every carrier is on or beside the defect, and the spin on the Al changes in both steps with no bond between anions made or broken, so its mean needn't be the difference of the mean levels. A carrier counts as spread if under about half of it lies in a sphere of 15 atoms' volume. So small a cell can't hold a shallow, hydrogen-like state. A state with no unpaired electron is spin-restricted. Each method has its own state of each charge, which is the lowest that it found, except that one with a spread carrier has to be 0.7 eV lower to count, and one with a carrier trapped elsewhere 0.5 eV. Charges that weren't tried can be lower, as the film itself can trap further carriers. A bond is any contact within 0.45 Å of the covalent radii's sum that no third atom bridges at over 80°. Formation energies have the Fermi level at the method's own valence edge, and exchange atoms with fcc Al and Si. They leave out what the glass itself gained, where undoing the defect shows a gain. If the Al held all the change, its formal valence would be the charge plus 4. An atom's spin or share is that in its Voronoi cell.", "charges_tried": ["0", "−1"], "site": "3 of 6", "place_angstrom": [9.76, 8.39, 5.94], "bonds_of_the_Si_that_was_there_in_r2scan": "O at 1.60, O at 1.62, O at 1.62, O at 1.63 Å", "the_host_cells_atoms_by_number_of_bonds_in_r2scan": {"La": {"6": 5, "7": 5, "8": 8, "9": 2}, "O": {"2": 6, "3": 41, "4": 23}, "Si": {"4": 20}}, "structure_before_relaxing_made_from_the_r2scan_host": {"lattice_angstrom": [[11.81, 0.289, 0.08], [0.31, 12.136, 0.123], [0.08, 0.119, 11.095]], "positions_angstrom": {"La1": [2.9, 0.61, 9.01], "La2": [9.07, 11.28, 7.89], "La3": [2.31, 6.81, 6.13], "La4": [4.66, 9.2, 4.37], "La5": [11.25, 7.56, 8.66], "La6": [0.6, 5.82, 1.47], "La7": [6.81, 10.69, 10.8], "La8": [9.57, 10.45, 2.65], "La9": [7.9, 5.48, 3.85], "La10": [0.97, 10.53, 6.26], "La11": [8.56, 6.99, 11.6], "La12": [9.14, 1.71, 4.58], "La13": [5.06, 5.18, 8.79], "La14": [9.19, 1.2, 11.03], "La15": [0.87, 11.96, 1.95], "La16": [0.75, 3.51, 7.18], "La17": [2.43, 9.13, 9.3], "La18": [5.68, 0.38, 2.59], "La19": [8.43, 3.97, 7.58], "La20": [3.41, 3.12, 1.04], "O21": [3.61, 7.03, 4.22], "O22": [7.1, 0.71, 9.63], "O23": [8.94, 7.86, 9.38], "O24": [3.94, 8.6, 0.26], "O25": [1.64, 11.87, 4.22], "O26": [6.65, 7.6, 4.76], "O27": [5.0, 1.09, 6.69], "O28": [6.82, 0.6, 4.6], "O29": [8.92, 9.14, 4.76], "O30": [3.34, 6.92, 8.65], "O31": [2.51, 10.79, 0.04], "O32": [4.67, 9.29, 6.69], "O33": [6.91, 8.97, 8.21], "O34": [2.03, 9.01, 4.79], "O35": [6.86, 9.89, 3.4], "O36": [3.17, 5.23, 2.19], "O37": [11.98, 10.16, 3.12], "O38": [2.94, 4.69, 10.07], "O39": [4.77, 1.83, 10.42], "O40": [10.56, 5.8, 10.9], "O41": [9.24, 3.58, 9.91], "O42": [4.37, 11.6, 4.32], "O43": [10.91, 11.25, 0.69], "O44": [5.34, 5.19, 3.84], "O45": [10.7, 5.78, 3.21], "O46": [1.29, 7.5, 2.7], "O47": [10.44, 9.49, 6.88], "O48": [10.03, 0.85, 8.82], "O49": [5.5, 2.84, 2.14], "O50": [9.65, 4.89, 5.37], "O51": [5.05, 7.22, 2.17], "O52": [1.03, 3.55, 1.19], "O53": [6.73, 11.1, 6.85], "O54": [10.39, 2.67, 6.82], "O55": [5.1, 10.7, 8.98], "O56": [7.32, 4.92, 1.54], "O57": [7.09, 2.51, 0.25], "O58": [8.72, 7.52, 6.82], "O59": [2.34, 10.97, 8.01], "O60": [1.3, 5.56, 8.09], "O61": [6.45, 3.23, 8.85], "O62": [10.83, 12.27, 6.54], "O63": [1.3, 6.91, 10.31], "O64": [0.58, 4.98, 5.29], "O65": [9.18, 10.7, 10.1], "O66": [11.88, 3.7, 9.9], "O67": [11.14, 1.9, 0.81], "O68": [4.91, 10.83, 1.3], "O69": [2.7, 1.45, 5.34], "O70": [0.65, 1.19, 7.76], "O71": [4.4, 5.44, 6.44], "O72": [7.17, 6.17, 8.38], "O73": [11.66, 9.65, 9.78], "O74": [9.96, 8.83, 0.77], "O75": [7.87, 11.76, 1.43], "O76": [10.86, 7.32, 5.41], "O77": [6.65, 8.42, 11.42], "O78": [1.23, 8.38, 7.42], "O79": [2.95, 1.18, 2.58], "O80": [3.14, 2.72, 7.54], "O81": [4.57, 3.16, 5.2], "O82": [2.78, 9.71, 2.43], "O83": [7.78, 1.22, 6.79], "O84": [5.24, 6.3, 10.8], "O85": [10.06, 0.36, 3.17], "O86": [8.05, 2.83, 2.81], "O87": [6.83, 4.41, 5.77], "O88": [8.32, 7.65, 2.77], "O89": [1.84, 1.67, 10.84], "O90": [10.46, 5.19, 8.32], "Si91": [5.71, 10.0, 7.66], "Si92": [2.77, 0.45, 4.03], "Si93": [7.58, 8.55, 3.9], "Si94": [3.86, 2.16, 6.22], "Si95": [6.98, 3.34, 1.68], "Si96": [10.54, 10.11, 10.84], "Si97": [2.23, 5.96, 9.38], "Si98": [3.55, 10.04, 1.01], "Si99": [6.31, 2.08, 9.98], "Si100": [10.89, 1.29, 7.54], "Si101": [7.85, 7.6, 8.21], "Si102": [5.18, 7.51, 0.56], "Si103": [0.5, 2.51, 0.08], "Si104": [10.47, 4.58, 9.84], "Si105": [1.49, 8.96, 3.25], "Si106": [4.2, 6.11, 3.05], "Si107": [10.94, 5.74, 4.8], "Si108": [5.27, 4.61, 5.38], "Si109": [6.45, 0.54, 6.17], "Al110": [9.76, 8.39, 5.94]}}, "gap_in_hse06_ev": 5.94, "gap_in_r2scan_ev": 4.68, "levels": [{"charges": "0/−1", "above_valence_edge_in_hse06_ev": 1.24, "below_conduction_edge_in_hse06_ev": 4.7, "above_valence_edge_in_r2scan_ev": 0.53, "notes_on_hse06": ["Here a carrier lies mainly on the film's atoms beyond the defect's first neighbours at charge 0, in a trap that the film has anyway or that the defect made."]}], "states_in_hse06": [{"charge": "0", "unpaired_electrons": 1, "carriers": "some trapped elsewhere in the film", "lowest_of_the_charges_tried_at_fermi_levels": "below 1.24 eV", "formation_energy_in_r2scan_ev": 1.62, "bonds_of_the_added_Al": "O at 1.72, O at 1.73, O at 1.74, O at 1.75 Å", "atoms_with_most_spin": [{"atom": "O78", "spin": 0.73, "from_the_added_atom_angstrom": 3.2, "bonds": "La at 2.44, La at 2.49, La at 2.52, La at 2.81 Å"}, {"atom": "O47", "spin": 0.23, "from_the_added_atom_angstrom": 1.7, "bonds": "Al at 1.74, La at 2.43, La at 2.43 Å"}], "other_minima": [{"uncorrected_energy_over_this_in_hse06_ev": 0.6, "unpaired_electrons": 1}], "unpaired_electrons_tried_in_either_method": [1], "starts": {"HSE06": 3, "r²SCAN": 9}, "largest_force_ev_per_angstrom": 0.032, "relaxed_positions_of_atoms_that_moved_over_0.15_angstrom": {"La1": [3.0, 0.54, 9.12], "La2": [9.4, 11.02, 7.72], "La3": [1.86, 6.74, 5.71], "La5": [11.09, 7.37, 8.79], "La9": [7.65, 5.47, 4.02], "La10": [1.23, 10.85, 6.23], "La11": [8.5, 6.95, 11.77], "La12": [9.29, 1.79, 4.54], "La13": [5.09, 5.46, 8.61], "La16": [0.89, 3.43, 7.31], "La17": [2.2, 9.11, 9.47], "O22": [7.09, 0.88, 9.67], "O23": [8.8, 7.68, 9.61], "O25": [1.7, 11.84, 4.02], "O26": [6.76, 7.64, 4.93], "O27": [5.19, 1.08, 6.51], "O28": [7.06, 0.48, 4.56], "O29": [9.08, 9.2, 4.68], "O30": [3.25, 7.08, 8.73], "O32": [4.88, 9.59, 6.64], "O33": [6.9, 9.09, 8.4], "O37": [12.05, 10.11, 2.89], "O38": [3.01, 4.71, 9.89], "O42": [4.41, 11.53, 4.13], "O44": [5.15, 5.17, 3.88], "O45": [10.72, 5.59, 3.25], "O46": [1.15, 7.38, 3.14], "O47": [11.1, 9.69, 6.6], "O48": [10.08, 0.69, 8.75], "O50": [9.48, 4.71, 5.35], "O53": [7.03, 11.21, 6.96], "O54": [10.48, 2.74, 6.95], "O55": [5.22, 10.98, 8.96], "O56": [7.23, 4.95, 1.69], "O58": [9.05, 8.22, 7.22], "O59": [2.41, 10.88, 8.18], "O61": [6.36, 3.43, 8.99], "O62": [10.91, 12.38, 6.4], "O63": [1.22, 6.79, 10.35], "O64": [0.47, 4.6, 5.29], "O69": [2.75, 1.12, 5.39], "O71": [3.94, 5.38, 6.36], "O72": [7.2, 6.36, 8.0], "O73": [11.53, 9.54, 9.8], "O76": [10.95, 6.99, 5.56], "O77": [6.68, 8.51, 11.56], "O78": [1.07, 8.3, 7.41], "O80": [3.19, 2.44, 7.55], "O81": [4.3, 3.11, 5.14], "O82": [2.87, 9.46, 2.44], "O83": [7.91, 1.46, 6.7], "O84": [5.41, 6.4, 10.68], "O87": [6.46, 4.45, 5.96], "O88": [8.32, 7.49, 2.92], "Si91": [5.87, 10.21, 7.7], "Si93": [7.71, 8.54, 4.0], "Si94": [3.88, 1.97, 6.19], "Si99": [6.28, 2.22, 10.07], "Si101": [7.89, 7.76, 8.28], "Si107": [10.85, 5.49, 4.85], "Si108": [4.95, 4.57, 5.41], "Si109": [6.68, 0.59, 6.13], "Al110": [10.11, 8.47, 5.86]}}, {"charge": "−1", "unpaired_electrons": 0, "lowest_of_the_charges_tried_at_fermi_levels": "above 1.24 eV", "formation_energy_in_r2scan_ev": 2.15, "correction_included_in_hse06_ev": 0.13, "bonds_of_the_added_Al": "O at 1.73, O at 1.73, O at 1.73, O at 1.75 Å", "unpaired_electrons_tried_in_either_method": [0], "starts": {"HSE06": 1, "r²SCAN": 8}, "largest_force_ev_per_angstrom": 0.016, "relaxed_positions_of_atoms_that_moved_over_0.15_angstrom": {"La2": [9.18, 11.22, 7.78], "La3": [2.11, 6.77, 6.02], "La5": [11.16, 7.56, 8.53], "La17": [2.28, 9.07, 9.38], "O27": [5.11, 1.08, 6.58], "O29": [8.96, 9.14, 4.59], "O40": [10.45, 5.67, 11.04], "O47": [10.58, 9.62, 6.85], "O55": [5.19, 10.81, 8.93], "O63": [1.19, 6.8, 10.3], "O64": [0.58, 4.72, 5.3], "O74": [9.8, 8.9, 0.82], "O76": [11.07, 7.16, 5.54], "O80": [3.18, 2.57, 7.54], "O87": [6.74, 4.49, 5.86]}}]}